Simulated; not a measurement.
{"formula": "InSb", "space_group": "F-43m", "property": "an insulator's onset of absorption, refractive index and limiting solar efficiency", "method": {"name": "an absorption spectrum, starting from the crystal as relaxed in r²SCAN+rVV10", "program": "dft", "settings": {"gap": "G0W0", "wavelength": 589, "thickness": 500}, "run_in": "r²SCAN+rVV10", "in_general": "Direct transitions are summed as independent particles, usually on r²SCAN's bands, and all are moved by one shift, to the chosen method's least direct gap. Excitons, local fields, phonons and spin–orbit coupling are left out. Abbe numbers are typically a quarter too high, and absorption near the edge is often only half the measured. The DFT code gives the shifted dielectric function and the gap's transitions, from few k-points, since it interpolates by k·p theory. Our own scripts work out the absorption, indices, Kane energy and a film's limiting efficiency under NREL's ASTM G173 spectrum."}, "notes": ["A shift to G₀W₀'s gap, with no excitons to draw the absorption back down, tends to make the index and its dispersion too low, most where the gap is wide. Our tests of the index and the Abbe number were with HSE06's gap."], "caution": "Some of these results are doubtful; see the notes after them.", "structure": {"cell": {"a": 6.522}, "sites": [["In", "4a", 0, 0, 0], ["Sb", "4c", 0.25, 0.25, 0.25]], "relaxed_in": "r²SCAN+rVV10", "starting_structure": "a measured one from the Crystallography Open Database"}, "values": {"photon_energy_at_which_absorption_reaches_1_per_μm_in_eV": null, "height_of_the_onset_of_absorption_above_the_band_gap_in_eV": null, "Kane_energy_of_the_transition_across_the_least_direct_gap_in_eV": null, "spread_of_the_onset_of_absorption_between_polarisations_in_eV": null, "absorption_coefficient_at_589_nm_in_per_μm": null, "limiting_solar_efficiency_of_a_film_500_nm_thick_in_%": null, "refractive_index_at_589_nm": null, "refractive_index_at_589_nm_if_that_lies_below_the_direct_gap": null, "long-wave_refractive_index_by_independent_particles": null, "electronic_permittivity_by_independent_particles": null, "birefringence_at_589_nm": null, "birefringence_at_589_nm_if_that_lies_below_the_direct_gap": null, "long-wave_birefringence_by_independent_particles": null, "Abbe_number": null, "band_gap_by_G₀W₀_to_which_the_spectrum_is_moved_in_eV": null}, "notes_on_the_results": {"notes": ["Optical spectrum by independent particles, in the DFT code with r²SCAN+rVV10, without excitons, local fields, phonons or spin–orbit coupling. Every transition is moved up by 0.14 eV, which makes the least direct gap the same as in G₀W₀ from r²SCAN, 0.25 eV. That is also its band gap.", "The transition across r²SCAN+rVV10's least direct gap, at Γ, is allowed: its Kane energy 2|p|²/m is 16.37 eV, as a mean over polarisations. That is summed over the 3 transitions within about 0.03 eV of the lowest.", "Averaged over polarisations, absorption reaches 1 per μm (10⁴ cm⁻¹) at 0.42 eV, which is 0.17 eV above the band gap of 0.25 eV, and 10 per μm at 1.67 eV. At 589 nm (2.10 eV) it is 43 per μm.", "Up to 7 eV, the mean ε₂ has peaks of 16 at 2.1 eV, 27 at 3.9 eV and 11 at 5.2 eV.", "With the ions held, the mean permittivity is 15.20 in the static limit, for a long-wave index of 3.90. At 589 nm the refractive index is 4.08. That photon's energy lies above the direct gap, so the index there is the real part of a complex one, and can change fast with the wavelength. The index doesn't rise from 656 nm to 486, where it is 5.03 and 3.41, so it has no Abbe number.", "Sunlight (AM1.5G) offers 69.0 mA/cm² above the band gap of 0.25 eV, of which a film 500 nm thick on a mirror, with no reflection at its front, absorbs 65.1. With only the radiative loss of a perfect absorber with that gap, the film's efficiency would be 2.8%.", "The shift exceeds the gap that it corrects, so the strength of the absorption near the edge is uncertain.", "The unshifted direct gap is under 0.15 eV. The dipoles grow as one over that gap, and a shift doesn't shrink them, so the absorption near the edge can be far too high. These values therefore don't count as results."]}, "run_times": {"this_calculation": ["G₀W₀@r²SCAN quasiparticle energies with their ground state, 6 runs (2 atoms): from 3 s (2×2×2 k-mesh, 171 bands, 100 eV screening cutoff) to 9.7 min (3×3×3 k-mesh, 1,281 bands, 400 eV screening cutoff) on 4 vCPUs (Intel Xeon), summing to 12 min.", "G₀W₀@r²SCAN quasiparticle energies with their ground state (2 atoms, 3×3×3 k-mesh, 2,335 bands, 600 eV screening cutoff): 28 min on 16 vCPUs (Intel Xeon).", "r²SCAN+rVV10 single point with band energies (2 atoms, 7×7×7 k-mesh, bands at 12 k-points): 3 s on 4 vCPUs (AMD EPYC).", "r²SCAN+rVV10 single point with independent-particle optics, 2 runs (2 atoms, 8×8×8 k-mesh): 5 s (1 k-point for the optics, 4 empty bands) and 14 s (13 empty bands) on 4 vCPUs (Intel Xeon).", "Together these used 8.2 vCPU-hours."]}}